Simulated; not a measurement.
{"formula": "Mg3UN4", "space_group": "I4/mmm", "property": "relaxed structure and formation energy", "method": {"name": "r²SCAN", "program": "dft", "known_error": "On compounds of Pa to Cm in our tests, with or without rVV10, it missed over 50 measured formation enthalpies by 0.07 to 0.08 eV per atom and 147 volumes by 2.2% on average."}, "notes": ["A learned potential took the relaxation's first steps, and DFT finished it. No distortion of lower symmetry was looked for, except any that an order of spins or orbitals brings, so the crystal may be unstable against one.", "The values with spin–orbit coupling rest on a further run, with no atom moved. All the others leave it out. With Pa to Cm we haven't tested the coupling's effect on the formation energy against measurement, and it can differ much between functionals and between programs.", "The hull is built from a list of measured and predicted phases of these elements, in the same method. Most of those were relaxed by a learned potential and then loosely by DFT, which in a few left the potential's cell as it was.", "In our tests the cohesive energies of Th to Cm missed by up to 1 eV per atom.", "A label such as Mg1 counts that element's sites, in the structure's order.", "The formation energy is relative to hcp Mg, α-U and N₂ molecules.", "Our list of phases has no other structure of this formula, so none was compared.", "In our tests against measurement, r²SCAN bound U₂N₃ too strongly, by 0.12 to 0.15 eV per atom, though it had UN's formation energy right.", "Uranium has no stable isotope, so this crystal is radioactive.", "The gap in r²SCAN is typically 20 to 30% too narrow, by our tests.", "With spin–orbit coupling a gap in r²SCAN is usually too narrow, so it needn't be nearer the real one than the gap without."], "structure": {"cell": {"a": 4.571, "c": 8.741}, "sites": [["Mg", "2a", 0, 0, 0], ["Mg", "4d", 0, 0.5, 0.25], ["U", "2b", 0, 0, 0.5], ["N", "4c", 0, 0.5, 0], ["N", "4e", 0, 0, 0.2669]], "relaxed_in": "r²SCAN", "before_relaxation": {"source": "a calculated one, made by putting other elements into a structure from the Materials Project or the Crystallography Open Database and relaxing it with the learned potential PET-OMat", "space_group": "I4/mmm", "cell": {"a": 4.575, "c": 8.87}, "sites": [["Mg", "2a", 0, 0, 0], ["Mg", "4d", 0, 0.5, 0.25], ["U", "2b", 0, 0, 0.5], ["N", "4c", 0, 0.5, 0], ["N", "4e", 0, 0, 0.2685]]}}, "values": {"formation_energy_eV_per_atom": -1.314, "energy_above_hull_meV_per_atom": 0, "cohesive_energy_eV_per_atom": 5.03, "band_gap_eV": 1.28, "gap_is_direct": false, "least_direct_gap_eV": 1.31, "density_g_per_cm3": 6.67, "volume_Å3_per_atom": 11.41, "magnetic_order": "none", "formation_energy_with_spin_orbit_eV_per_atom": -1.339, "band_gap_with_spin_orbit_eV": 0.94, "least_direct_gap_with_spin_orbit_eV": 1.18, "dimensions_of_bonding": 3, "is_polar": false, "nearest_neighbours_Å": {"U–N": 2.04, "Mg–N": 2.19}, "neighbours": {"Mg1": "6 N (4 at 2.29 and 2 at 2.33 Å) [MgN₆ octahedron]", "Mg2": "6 N (2 at 2.19 and 4 at 2.29 Å) [MgN₆ octahedron, angles 86 to 94°]", "U": "6 N (2 at 2.04 and 4 at 2.29 Å, the nearest two 180° apart) [UN₆ octahedron, uneven bonds]", "N1": "4 Mg (2 at 2.19 and 2 at 2.29 Å) and 2 U at 2.29 Å", "N2": "1 U at 2.04 Å and 5 Mg (4 at 2.29 and 1 at 2.33 Å)"}, "shortest_distances_of_other_pairs_Å": {"Mg–Mg": 3.16, "Mg–U": 3.16}, "lowest_mixture_of_other_formulas": [{"formula": "Mg3N2", "space_group": "Ia-3", "share_of_atoms": 0.625, "formation_energy_eV_per_atom": -0.922, "structure_is_from": "the Materials Project"}, {"formula": "UN2", "space_group": "Fm-3m", "share_of_atoms": 0.375, "formation_energy_eV_per_atom": -1.558, "structure_is_from": "the Materials Project"}], "energy_above_that_mixture_meV_per_atom": -153}, "notes_on_the_results": {"notes": ["Through its 6 N, Mg1 shares edges with 8 Mg and 4 U, and corners with 4 Mg (Mg–N–Mg 180°) and 2 U. Through its 6 N, Mg2 shares edges with 8 Mg and 4 U, and corners with 6 Mg (Mg–N–Mg 173 to 180°). Through its 6 N, U shares edges with 12 Mg, and corners with 2 Mg and 4 U (U–N–U 180°).", "The relaxed crystal is itself among the listed phases, one built by analogy with a form of Ca₃UN₄.", "No moments survive from a start with parallel spins.", "The band gap is indirect, from the zone-boundary point k = (0, 0, 1) to the zone-boundary point k = (0.5, 0.5, 0). The least direct gap lies at the zone-boundary point k = (0, 0, 1). Here k is in the reciprocal axes of the conventional cell."]}, "run_times": {"relaxation_and_ground_state": ["r²SCAN single point, 3 runs (8 atoms): from 4 s (432 k-points) to 11 s (5×5×5 k-mesh, spin-polarised) on 4 vCPUs, summing to 21 s.", "r²SCAN relaxation (8 atoms, 5×5×5 k-mesh, 5 steps): 8 s on 4 vCPUs (AMD EPYC 9R45).", "r²SCAN single point with band energies, 2 runs (8 atoms, 5×5×5 k-mesh): 5 s (bands at 7 k-points) and 6 s (bands at 70 k-points) on 4 vCPUs (Intel Xeon 6975P-C).", "r²SCAN+SOC single point with band energies, 2 runs (8 atoms, 75 k-points): 28 s (bands at 10 k-points) and 83 s (with a search for the band edges over many further k-points) on 4 vCPUs (Intel Xeon).", "Together these used 10 vCPU-minutes."]}}